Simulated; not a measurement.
{"formula": "La5Si4", "space_group": "P4_12_12", "property": "surface energy and work function", "of": {"face": "(0 0 1)", "terminations": ["La, with Si at 0.69 Å beneath it as cut", "Si, with La at 0.15 Å beneath it as cut"]}, "method": {"name": "r²SCAN on a slab", "program": "dft", "known_error": "In our r²SCAN tests on four faces of Fe and Ni, work functions were 0.25 to 1.0 eV too low, and Fe's mean surface energy matched measurement; other magnets' are untested."}, "notes": ["Those differ slightly, which adds to the error of any difference between the runs, and can by itself fail a check.", "The slab was started in the crystal's magnetic order, and no other was tried at the face.", "The surface stress is rough: in our test on one face of a metal, it went from 0.8 to 1.9 N/m with the mesh and the thickness.", "The cut breaks 17.0 La–Si (3.13 to 3.26 Å), 10.8 La–La (3.61 to 4.13 Å) and 3.1 Si–Si (2.44 Å) bonds per nm², for the two new faces together.", "The slab's two sides differ, so its energy and stress are their means, and any pair of numbers is in the order of the terminations.", "The slab is bare and stoichiometric. A learned potential (PET-OMat) chose its cut and starting positions, from which r²SCAN relaxed it, with its middle held. A reconstruction may have been missed, and no other thickness was tried."], "caution": "Some of these results are doubtful; see the notes after them.", "structure": {"cell": {"a": 8.048, "c": 15.755}, "sites": [["La", "4a", 0.1924, 0.1924, 0], ["La", "8b", 0.011, 0.6206, 0.697], ["La", "8b", 0.0225, 0.1261, 0.6255], ["Si", "8b", 0.0797, 0.2895, 0.809], ["Si", "8b", 0.1705, 0.8042, 0.9565]], "relaxed_in": "r²SCAN", "starting_structure": "a measured one from the Crystallography Open Database", "slab": {"atoms": 36, "thickness_A": 15.8, "surface_cell": {"a": 8.05, "b": 8.05, "gamma": 90.0}}}, "values": {"mean_surface_energy_J_per_m2": 0.91, "work_function_eV": [2.59, 2.84], "mean_tensile_surface_stress_averaged_over_directions_N_per_m": -0.4, "outer_atoms_move_out_from_slab_middle_A": [{"La": -0.21}, {"Si": -1.46}]}, "ground_state": {"method": "r²SCAN", "program": "dft", "energy_above_hull_meV_per_atom": 6, "magnetic_order": "ferromagnetic", "kind_of_order_is_decided_in_this_method": false}, "notes_on_the_results": {"notes": ["Relaxing moves Si atoms by up to 1.5 Å, so the values are of a face that has rearranged, and may no longer end as it was cut.", "Another cut of this face gives 0.92 J/m², as the mean of its two sides.", "The remaining notes are on the crystal's structure and ground state.", "The magnetic order is undecided, since the lowest states are too close to rank with confidence. DFT often gives a metal weak moments that the real one lacks, so this one's may not be real."]}, "run_times": {"this_property": ["The learned potential PET-OMat, first guess at the structure, which DFT may not use (36 atoms): 10 s on 4 vCPUs (Intel Xeon).", "The learned potential PET-OMat, screening and relaxations of candidate slabs, 4 runs: from 74 s (at most 96 atoms, 1 face) to 3.4 min (at most 177 atoms, 7 faces) on 16 vCPUs (AMD EPYC), summing to 8.3 min.", "r²SCAN relaxation in a fixed cell, 3 runs (spin-polarised, cell with vacuum): from 12 s (36 atoms, 25 k-points, 6 steps) to 35 s (72 atoms, 12 k-points, 8 steps) on one H100 GPU, summing to 67 s.", "r²SCAN single point, 2 runs (spin-polarised): 21 s (72 atoms, 20 k-points, cell with vacuum) and 24 s (36 atoms, 240 k-points) on one H100 GPU.", "r²SCAN single point (36 atoms, 245 k-points, spin-polarised): 4.0 min on 16 vCPUs (AMD EPYC).", "r²SCAN single point, 2 runs (spin-polarised, cell with vacuum): 11 s (36 atoms, 49 k-points) and 27 s (72 atoms, 20 k-points) on one H100 GPU.", "r²SCAN single point, 4 runs (72 atoms, spin-polarised): from 6.7 min (140 k-points) to 14 min (28 k-points, cell with vacuum) on 32 vCPUs, summing to 40 min.", "r²SCAN single point (36 atoms, 252 k-points, spin-polarised): 7.7 min on 16 vCPUs (AMD EPYC).", "r²SCAN relaxation in a fixed cell, 3 runs (72 atoms, 15 k-points, spin-polarised, cell with vacuum): from 2.3 h (6 steps) to 4.1 h (5 steps) on 16 vCPUs (AMD EPYC), summing to 10 h.", "Together these used 190 vCPU-hours and 2.5 min of an H100.", "These runs were for 6 cuts of its faces together."]}}